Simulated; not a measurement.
{"formula": "Na2ScCrS4", "space_group": "P2/m", "property": "Bader charges", "method": {"name": "r²SCAN, with Bader's analysis of the density", "program": "our DFT code", "known_error": "In our tests on over 100 crystals, our DFT code's and VASP's mean charges of an element differed by 0.01 e in the median, and by about 0.3 e at most, in perchlorates, where our DFT code's match a calculation with all the electrons."}, "notes": ["Sites are numbered by element in the order of the structure's list, and are given only where an element's atoms differ by 0.05 e or more.", "A Bader charge is not an oxidation state: in a salt it's usually smaller, and in an alloy it also counts how the atoms share the space.", "Our own script averages the atoms' charges, and gives any maximum of the density on a bond between two like atoms of a non-metal or metalloid to those atoms.", "The remaining notes are on the crystal's structure and ground state.", "r²SCAN can choose the wrong magnetic order, or give one to a crystal that really has none."], "caution": "The crystal's structure or ground state is in some doubt; see the notes after the results.", "values": {"mean_charges_e": {"Na": 0.86, "Sc": 1.88, "Cr": 1.44, "S": -1.26}, "charges_of_unlike_sites_e": {"S1": -1.3, "S2": -1.22}, "mean_basin_volumes_Å3": {"Na": 8.9, "Sc": 9.8, "Cr": 10.1, "S": 28.5}}, "structure": {"cell": {"a": 6.326, "b": 3.67, "c": 6.879, "beta": 108.04}, "sites": [["Na", "1a", 0, 0, 0], ["Na", "1e", 0.5, 0.5, 0], ["Sc", "1f", 0, 0.5, 0.5], ["Cr", "1g", 0.5, 0, 0.5], ["S", "2m", 0.2498, 0, 0.7141], ["S", "2n", 0.2775, 0.5, 0.2941]], "relaxed_in": "r²SCAN", "starting_structure": "a calculated one from the Alexandria database"}, "ground_state": {"method": "r²SCAN", "program": "our DFT code", "energy_above_hull_meV_per_atom": 24, "magnetic_order": "antiferromagnetic"}, "notes_on_the_results": {"notes": ["The remaining notes are on the crystal's structure and ground state.", "Without a U, the gap in r²SCAN of a compound with moments on an open d shell can be several times too narrow."]}, "run_times": {"this_property": ["Our DFT code, r²SCAN single point with Bader charges (16 atoms, 120 k-points, spin-polarised): 17 s on 16 vCPUs (Intel Xeon)."]}}